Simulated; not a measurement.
{"formula": "Rb4Pu3ZrS8", "space_group": "R-3m", "property": "magnetic ground state among collinear orders", "method": {"name": "r²SCAN+rVV10", "program": "dft", "known_error": "On compounds of Ce, Yb and the actinides in our tests, it told rightly whether a magnet has a net moment or is an antiferromagnet in 29 of 41, and gave moments to 30 of 43 that have no magnetic order."}, "notes": ["The moments are spins alone, and a site's is that within a sphere whose radius is about 0.4 of its atom's shortest bond.", "A label such as S1 counts that element's sites, in the structure's order.", "The values with spin–orbit coupling rest on a further run, with no atom moved and the spins started along c. All the others leave it out. A small change in an actinide's spin doesn't show that the coupling matters little.", "The polarisation is averaged over about 0.1 eV.", "A partly filled 5f shell has several states in r²SCAN, and a calculation can end in one that is up to 0.1 eV per atom above the lowest, with another gap and another ranking of the magnetic orders. In our tests, r²SCAN's volumes for metals with moments on plutonium ran from 6% too small to 10% too large.", "The moments on plutonium are the spins alone, without the orbital moment, which opposes the spin and is usually as large or larger. The real moments on plutonium, and their order, may be quite different, and in many such metals they vanish. With five 5f electrons plutonium's real moment is about 1 μB at most, and with six it is zero, so a larger spin here doesn't mean a larger real moment.", "r²SCAN+rVV10 can give a metal moments that are too large, or that the real one lacks, and can choose the wrong order."], "caution": "Some of these results are doubtful; see the notes after them.", "structure": {"cell": {"a": 8.149, "c": 22.733}, "sites": [["Rb", "3a", 0, 0, 0], ["Rb", "9e", 0.5, 0, 0], ["Pu", "9d", 0.5, 0, 0.5], ["Zr", "3b", 0, 0, 0.5], ["S", "6c", 0, 0, 0.2335], ["S", "18h", 0.1561, 0.8439, 0.5637]], "relaxed_in": "r²SCAN+rVV10", "starting_structure": "a calculated one from the Alexandria database"}, "values": {"magnetic_order": "ferromagnetic", "kind_of_order_is_decided_in_this_method": false, "net_moment_μB_per_formula_unit": 16.0, "magnetisation_T": 0.43, "site_moments_μB": {"Pu": 4.86, "Zr": 0.19, "S1": -0.06, "S2": -0.04}, "spin_polarisation_at_fermi_level_percent": 100, "whole_band_gap_of_the_insulating_spin_eV": 2.72, "with_spin_orbit": {"sizes_of_spin_moments_μB": {"Pu": 4.64, "Zr": 0.24}, "net_spin_moment_μB_per_formula_unit": 15.53}, "without_it_on_the_same_k_points": {"sizes_of_spin_moments_μB": {"Pu": 4.85, "Zr": 0.2}, "net_spin_moment_μB_per_formula_unit": 16.0}, "list_of_orders": [{"order": "parallel spins", "energy_meV_per_magnetic_atom": 0}, {"order": "spins opposed in none of the Pu–Pu pairs at 4.07 Å and all at 7.93 Å", "energy_meV_per_magnetic_atom": 0.7}, {"order": "spins opposed in 1/3 of the Pu–Pu pairs at 4.07 Å and 2/3 at 7.93 Å", "energy_meV_per_magnetic_atom": 23}, {"order": "spins opposed in 1/3 of the Pu–Pu pairs at 4.07 Å and 5/6 at 7.93 Å", "energy_meV_per_magnetic_atom": 25}]}, "ground_state": {"method": "r²SCAN+rVV10", "program": "dft", "energy_above_hull_meV_per_atom": 17}, "notes_on_the_results": {"notes": ["By their coarse meshes of k-points, the list's energies can be several meV off.", "The magnetic order is undecided, since the lowest states are too close to rank with confidence. One of them has opposed spins and no net moment, and the values are for another.", "This is the lowest state found from six collinear starts. The list's distances and energies, per Pu, are from rougher runs with fewer k-points, on the structure relaxed from parallel spins. With the full k-points, and relaxed only where that promised a gain, the best other state lies 1.9 meV per Pu higher. The list leaves out further states, from +35 up.", "It is a half-metal, with its gap in the minority spin. DFT can miss strong correlation in the 5f bands of plutonium, so the real states at the Fermi level may be quite different.", "Spin–orbit coupling takes the ground state's density of states at the Fermi level from 0.54 to 0.77 per eV per atom. So large a change may come from a sharp peak, and is then unreliable."]}}